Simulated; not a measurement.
{"formula": "Sr5Mg4Al", "space_group": "P4/mmm", "property": "orbital make-up of the electronic states", "method": {"name": "r²SCAN, with Löwdin's projections of the states", "program": "our DFT code", "known_error": "In our tests on 61 crystals, our DFT code and VASP agreed within 0.05 eV on a centre and 1 point on a share nine times in ten, but another choice of orbitals often changes a share by 10 to 60% of itself, and typically moves a centre by 0.1 eV, or by 0.3 for an early metal's d and 0.7 for a metal's p."}, "notes": ["Our DFT code projects the states on free atoms' orbitals, made orthogonal by Löwdin's method, and our own script averages over energy, so counts and shares are approximate.", "A shell's centre is the mean energy of the middle 80% of its filled states, over all its element's atoms, and its marks are the means around their 10% and 90% points. Its count includes its share of the bonds, so a formally empty shell has one too.", "Energies are from the Fermi level, and states are counted down to −17 eV. A shell may have gaps between its marks, so its centre is a mean and needn't be a level. Weight in a distant band can pull a mark far out, and the centre too.", "Densities of states are of both spins, and are converged to about 5%, except beside narrow peaks and in dips. Those at the Fermi level are averaged over about 0.1 eV, so beside a steep edge they take in its tail.", "The rest of the states lies in shells that aren't named, such as most elements' outer s, or in no orbital, as between the atoms. Most metals' empty p shells aren't projected on, so their neighbours' counts and shares take in part of that weight.", "The empty d shell of Sr is projected on for the shares, and not for the counts.", "The d shell of Sr is wide enough to take in part of the neighbours' states, so its weight at the Fermi level can be too high."], "values": {"filled_shells": {"Al 3p": {"electrons_per_atom": 2.9, "centre_eV": -1.04, "lower_mark_eV": -2.6, "upper_mark_eV": -0.3}}, "states_at_the_fermi_level_per_eV_per_atom": 0.81, "mean_states_per_eV_per_atom_in_ranges_from_the_fermi_level": {"−1.5 to 0 eV": 0.66, "−0.3 to 0 eV": 0.79, "0 to 0.3 eV": 0.75, "0 to 1.5 eV": 0.63}, "shares_at_the_fermi_level_percent": {"Sr 4d": 56, "Al 3p": 10, "the rest": 33}, "states_at_the_fermi_level_per_eV_per_atom_of_its_element": {"Sr 4d": 0.91, "Al 3p": 0.85}}, "structure": {"cell": {"a": 4.1, "c": 21.16}, "sites": [["Sr", "1a", 0, 0, 0], ["Sr", "2g", 0, 0, 0.2056], ["Sr", "2g", 0, 0, 0.4105], ["Mg", "2h", 0.5, 0.5, 0.1023], ["Mg", "2h", 0.5, 0.5, 0.3082], ["Al", "1d", 0.5, 0.5, 0.5]], "relaxed_in": "r²SCAN", "starting_structure": "a calculated one from the Alexandria database"}, "ground_state": {"method": "r²SCAN", "program": "our DFT code", "energy_above_hull_meV_per_atom": 58, "magnetic_order": "none"}, "notes_on_the_results": {"notes": ["Within 1.5 eV of the Fermi level the density of states, per eV and atom and averaged over about 0.1 eV, is highest (0.97) at −0.45 eV. Within 1.5 eV of the Fermi level it is lowest (0.37) at the lower end of that range."]}, "run_times": {"this_property": ["Our DFT code, r²SCAN single point with density of states, 2 runs (10 atoms, 243 k-points, 1,024-point k-mesh for the density of states): 21 to 22 s each on 16 vCPUs (AMD EPYC).", "Of these, the runs added for the analysis of the shells (methods run: r²SCAN) used 5.9 vCPU-minutes.", "Of these, the runs added for the analysis of the Fermi level (methods run: r²SCAN) used 5.6 vCPU-minutes.", "A calculation may also rest on runs that weren't added for it."]}}